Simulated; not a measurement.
{"formula": "NdCuAl3", "space_group": "I4mm", "property": "plasma frequency and Fermi velocity", "method": {"name": "r²SCAN", "program": "Our DFT code and BoltzTraP2 26.3.1", "known_error": "In our tests on 28 metals, its plasma frequencies missed the measured ones by 13% in the median and were mostly too high, most of all in the magnets Fe and FeSn, at 1.7 and 2.6 times the measured."}, "notes": ["BoltzTraP2 interpolated the bands from 210 irreducible k-points. The sums over the Fermi surface are at 300 K, without spin–orbit coupling. The plasma frequency is Drude's, unscreened. All electrons are taken to have one mean free path λ, which isn't calculated. Correlations that make electrons heavier are left out.", "The remaining notes are on the crystal's structure and ground state.", "Nd is calculated as trivalent, with its 4f electrons held in the core, so their moment and levels are left out. Its PAW file is pslibrary's, regenerated with an added f projector that was set by agreement with VASP."], "structure": {"cell": {"a": 4.222, "c": 10.583}, "sites": [["Nd", "2a", 0, 0, 0], ["Cu", "2a", 0, 0, 0.3672], ["Al", "2a", 0, 0, 0.5921], ["Al", "4b", 0, 0.5, 0.2508]], "relaxed_in": "r²SCAN", "starting_structure": "a calculated one from the Materials Project"}, "values": {"plasma_frequency_eV": 4.61, "rms_fermi_velocity_1e5_m_per_s": 7.93, "resistivity_times_mean_free_path_1e-16_ohm_m2": 19.5, "lowest_plasma_frequency_eV": 4.05, "highest_plasma_frequency_eV": 4.87, "resistivity_times_mean_free_path_along_best_axis_1e-16_ohm_m2": 18.2, "resistivity_times_mean_free_path_along_worst_axis_1e-16_ohm_m2": 22.9}, "ground_state": {"method": "r²SCAN", "program": "our DFT code", "energy_above_hull_meV_per_atom": 0, "magnetic_order_without_4f_moments": "none"}, "notes_on_the_results": {"notes": ["The plasma frequency is 4.87 eV in the ab plane and 4.05 along c, with a root mean square of 4.61. On their own k-mesh, these sums have 0.24 states per eV and atom at the Fermi level.", "The resistivity times λ is 18.2 × 10⁻¹⁶ Ω m² in the ab plane and 22.9 along c, with a harmonic mean of 19.5."]}, "run_times": {"this_property": ["Our DFT code, r²SCAN single point with band energies, 3 runs (5 atoms, 512 k-points): from 10 s (bands at 89 k-points) to 17 s (bands at 320 k-points) on 4 vCPUs (AMD EPYC), summing to 42 s.", "BoltzTraP2, band interpolation and Boltzmann transport, 2 runs (5 atoms, 3 bands): 7 s (89 irreducible k-points) and 7 s (210 irreducible k-points) on 4 vCPUs (AMD EPYC).", "Together these used 3.7 vCPU-minutes."]}}